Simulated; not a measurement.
{"material": "amorphous Hf₉₄Ti₆ oxide", "nominal_atomic_percent": {"Hf": 31.33, "O": 66.67, "Ti": 2.0}, "how_its_cells_were_made": "The learned potential PET-MAD-S 1.6 cooled 6 melts of about 99 atoms (starting temperature 4300 to 4500 K) at 95 to 280 K/ps, with its pressure corrected to DFT's, to 45% of their starting temperature, and then to 300 K in a few ps. VASP, in r²SCAN+rVV10 without spin, then relaxed each glass's atoms and volume at 0 K. Springs kept the hot anions from pairing. So fast a quench leaves more disorder than a real glass has, and the composition may really crystallise or unmix.", "cells": 6, "density": {"method": "The volume that VASP's r²SCAN+rVV10 gave after the learned potential's quench.", "known_error": "It was 4% from the measured density (root mean square) in 45 oxide glasses and dense films.", "g_per_cm3": 9.08}, "thermal_conductivity": {"method": "Calculated by the harmonic theory of Allen and Feldman, in r²SCAN+rVV10 without spin, by our plane-wave PAW DFT code. That relaxed each cell's atoms again at its volume, to 0.003 eV/Å, and found its force constants by perturbation theory, at 500 eV and Γ. They were interpolated to 4×4×4 wavevectors, with the long-ranged forces of the Born charges. A mode's diffusivity sums its couplings to the others by the heat flux, and we gave that sum's delta function a Gaussian's standard deviation of 1.1 to 1.2 meV, which is four spacings of the lower half of the modes. The modes have Bose–Einstein statistics, and the structure is frozen at every temperature. Anharmonicity, the long free paths of sound waves, any electrons' heat and a film's interfaces are left out.", "known_error": "It usually reads low, and it failed its check on films. For about 55 bulk oxide glasses at room temperature, it gave a median 0.8 of the measured value, and 0.65 to 1.1 for eight in ten. About a quarter of those were measured as diffusivities, which we multiplied by our own heat capacities. For 19 oxide and nitride films the median was 0.8 too, but that range was 0.5 to 1.6, and it predicted the changes between one laboratory's films no better than assuming none. In–Zn and In–Ga–Zn oxides read 0.45 to 0.75, and no oxide of Hf or Zr could be checked. Other temperatures are nearly unchecked, and the cold values can be much lower still, as Si₃N₄'s was at 100 K.", "numerical_tests": "In tests on three to fourteen oxide cells each, other k-points, a higher cutoff or HSE06 moved the value at 300 K by under 2%. Twice the atoms moved Al₂O₃'s by 2%, and SiO₂'s by −1 ± 8%. VASP's force constants, with our own sum, agreed within 3% in two cells.", "cautions": ["Some of these results are doubtful; see the notes after them."], "at_300_k_w_per_m_k": 0.842, "its_standard_error_over_the_cells": 0.01, "by_cell_at_300_k_w_per_m_k": {"1": 0.904, "2": 0.825, "3": 0.808, "4": 0.826, "5": 0.83, "6": 0.856}, "thermal_diffusivity_at_300_k_mm2_per_s": 0.332, "by_temperature_w_per_m_k": {"100 K": 0.41, "150 K": 0.566, "200 K": 0.687, "250 K": 0.776, "300 K": 0.842, "400 K": 0.924, "500 K": 0.97, "600 K": 0.998}, "notes_on_the_results": {"cautions": ["In cell 1, the Bragg reflections are near or over our limit for a glass, so there may be some crystalline order.", "In cell 1, some interpolated modes away from Γ are imaginary, and are left out."]}}, "minimum_thermal_conductivity": {"method": "Cahill and Pohl's formula, for comparison, with the speeds of sound from Voigt's averages of VASP's r²SCAN+rVV10 elastic constants. For those a learned potential proposed how the ions follow a strain.", "known_error": "For about 75 oxides and nitrides, the value at 300 K was a median 1.0 times the measured one, and 0.7 to 1.6 for eight in ten. Such cells' Young's moduli average about a fifth under the measured ones, so the speeds are probably a tenth low.", "longitudinal_and_transverse_speeds_km_per_s": [4.72, 2.38], "at_300_k_w_per_m_k": 0.89, "at_high_temperature_w_per_m_k": 0.99}, "thermodynamics": {"method": "Our harmonic sums over the same r²SCAN+rVV10 modes of our DFT code, at constant volume.", "known_error": "They weren't checked against measurements. They leave out anharmonicity, expansion, the glass transition and the configurational entropy.", "heat_capacity_j_per_g_k": {"100 K": 0.118, "150 K": 0.175, "200 K": 0.22, "250 K": 0.254, "300 K": 0.279, "400 K": 0.311, "500 K": 0.329, "600 K": 0.34}, "vibrational_entropy_at_300_k_j_per_k_and_mole_of_atoms": 20.2, "zero_point_energy_mev_per_atom": 67.9}, "vibrations": {"method": "Our sums over the same harmonic r²SCAN+rVV10 modes and Allen–Feldman diffusivities of our DFT code, with the cells pooled. A participation ratio is 1 where all atoms share a mode's energy equally.", "known_error": "They weren't checked against measurements. In four cells of various glasses, VASP's wavenumbers agreed within about 5 cm⁻¹ (root mean square). So small a cell describes the lowest band poorly, and overstates a localised mode's participation ratio.", "columns": ["per cent of the modes", "their mean diffusivity in mm²/s", "per cent of the conductivity at 300 K", "their mean participation ratio at Γ", "per cent of the infrared intensity at Γ, by the Born charges of every cell"], "by_wavenumber_per_cm": {"0 to 50": [1.9, 0.788, 5.9, 0.17, 0.2], "50 to 100": [8.3, 0.458, 15.0, 0.24, 0.7], "100 to 150": [10.1, 0.389, 15.1, 0.26, 1.3], "150 to 200": [9.0, 0.332, 11.3, 0.32, 3.2], "200 to 250": [7.9, 0.238, 6.9, 0.34, 6.3], "250 to 300": [6.9, 0.255, 6.1, 0.34, 11.2], "300 to 350": [6.7, 0.291, 6.4, 0.33, 14.3], "350 to 400": [6.8, 0.3, 6.2, 0.34, 14.6], "400 to 450": [6.9, 0.31, 6.1, 0.33, 11.7], "450 to 500": [7.0, 0.308, 5.7, 0.33, 9.2], "500 to 550": [6.3, 0.294, 4.5, 0.31, 7.6], "550 to 600": [5.7, 0.281, 3.5, 0.28, 6.4], "600 to 650": [4.3, 0.301, 2.6, 0.28, 4.5], "650 to 700": [3.3, 0.332, 1.9, 0.28, 2.4], "700 to 750": [3.3, 0.308, 1.6, 0.26, 2.3], "750 to 800": [3.0, 0.208, 0.9, 0.18, 1.5], "800 to 850": [1.7, 0.095, 0.2, 0.09, 1.2], "850 to 900": [0.7, 0.094, 0.1, 0.03, 1.1], "900 to 950": [0.1, 0.086, 0.0, 0.03, 0.1]}}, "dielectric_response": {"method": "Perturbation theory in r²SCAN+rVV10 by our DFT code, on a shifted 2×2×2 mesh, with the ions' part from the harmonic modes at Γ. One soft mode can dominate that part in a cell, so these are medians over every cell.", "known_error": "These weren't themselves checked against measurements. In 356 oxide cells both constants were a median 2% above those of a method in VASP, whose static constant erred by about 25% against measured oxides. That one was 1.6 to 1.8 times too high for five of nine films with much La or Zr, and only 0.4 to 0.6 of the four highest measured constants, those of Nb₂O₅, SrTa₂O₆, LaLuO₃ and a bismuth borate.", "electronic_dielectric_constant": 4.4, "static_dielectric_constant": 20.2, "mean_born_charges_e": {"Hf": 5.04, "O": -2.51, "Ti": 4.58}}, "notes_on_the_results": {"remarks": ["2 of the 6 melts showed Bragg peaks at first, and ended amorphous only when cooled again, faster."]}, "run_times": ["r²SCAN+rVV10 relaxation, perturbation theory with a field and Allen–Feldman sums in our DFT code, 6 runs (99 atoms): 672 to 1,352 s each on 16 vCPUs (AMD EPYC)."]}